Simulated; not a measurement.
{"formula": "Fr3Fe2Cl9", "space_group": "P6_3/mmc", "property": "lattice thermal conductivity", "of": {"temperature_K": 300}, "method": {"name": "the phonons' Boltzmann equation with three-phonon, four-phonon and isotope scattering but none by spins, and wave-like tunnelling between branches, on forces from r²SCAN+U+rVV10", "program": "The DFT code, phono3py 4.13 and FourPhonon 1.3, with our own scripts for the force constants"}, "notes": ["The crystal is taken as perfectly ordered, and any mixing of its elements on one kind of site, as in a solid solution, would usually lower the conductivity, and greatly if their masses differ widely.", "The conductivity is a mean over directions, for the perfect lattice as it is at 0 K, whether or not that survives to this temperature.", "The force constants were fitted to the forces in 22 randomly displaced supercells, with Born charges found by perturbation theory with PBEsol+U, on the crystal as relaxed in that, with a U of 3.5 eV on Fe.", "The strongest bonds set the cubic forces' share, which says little of a loosely held atom.", "The carriers' medians are weighted by the heat that each mode carries, and that of the free path needn't be the product of the other two. These medians follow whichever modes still carry the heat, so more scattering can raise them.", "Branches are counted from the lowest at each wavevector.", "The phonons' mesh has 243 wavevectors, and a listed mode's share of the heat is that of all its equivalent wavevectors together. The modes nearest Γ also stand for the longer waves that the mesh misses, so their shares, and those of the lowest frequencies, depend on the mesh.", "Tunnelling between branches is in the conductivity, and is left out of the shares of the heat and of the medians.", "An element's sites are numbered in the order in which the structure lists them.", "The heat capacity and the diffusivity too are the vibrations' alone.", "Fr is taken as one isotope, and the defects that radioactive decay leaves in a real crystal, which lower its conductivity, are left out.", "Wavevectors q are in the reciprocal axes of the conventional cell.", "The vibrations are calculated without spin–orbit coupling, which can shift them with such heavy atoms.", "The remaining notes are on the crystal's structure and ground state.", "Nearly all the compounds of Fr from which the hull is built are copies of like elements' compounds, so a missing competing phase is likelier than usual.", "In our tests on five chlorides and bromides, the gap in r²SCAN with a U was up to 1.5 eV too narrow.", "r²SCAN+U+rVV10 can choose the wrong magnetic order, or give one to a crystal that really has none."], "caution": "Some of these results are doubtful; see the notes after them.", "values": {"conductivity_W_per_m_K": 0.65, "conductivity_by_axis_W_per_m_K": {"a": 0.67, "b": 0.67, "c": 0.59}, "isotopically_pure_conductivity_W_per_m_K": 0.65, "conductivity_in_100_nm_grains_W_per_m_K": 0.48, "conductivity_by_axis_within_one_100_nm_grain_W_per_m_K": {"a": 0.51, "b": 0.51, "c": 0.44}, "frequency_below_which_heat_is_carried_in_100_nm_grains_cm-1": {"50%": 20, "90%": 50}, "percent_of_heat_by_the_lowest_three_branches_in_100_nm_grains": 56, "lattice_thermal_diffusivity_mm2_per_s": 0.49, "isochoric_heat_capacity_MJ_per_m3_K": 1.33, "heat_carriers": {"median_free_path_nm": 29, "median_speed_km_per_s": 1.3, "median_lifetime_ps": 21, "percent_of_heat_capacity_that_carries_half_the_heat": 0.46}, "frequency_below_which_heat_is_carried_cm-1": {"50%": 18, "90%": 47}, "percent_of_heat_by_frequency_cm-1": {"0 to 10": 12, "10 to 20": 42, "20 to 30": 26, "30 to 40": 8, "40 to 50": 4, "50 to 60": 3, "over 60": 5}, "percent_of_heat_by_branch": {"1": 22, "2": 24, "3": 16, "4": 5, "5": 18, "6": 1, "7 to 84": 14}, "modes_that_carry_the_most_heat": [{"branch": 3, "at": "q = (1/9, 0, 0)", "equivalent_wavevectors": 6, "frequency_cm-1": 15, "speed_km_per_s": 2.5, "lifetime_ps": 40, "percent_of_heat": 9.1}, {"branch": 5, "at": "q = (1/9, 0, 1/3)", "equivalent_wavevectors": 12, "frequency_cm-1": 20, "speed_km_per_s": 2.2, "lifetime_ps": 22, "percent_of_heat": 7.6}, {"branch": 2, "at": "q = (1/9, 0, 0)", "equivalent_wavevectors": 6, "frequency_cm-1": 8, "speed_km_per_s": 1.3, "lifetime_ps": 92, "percent_of_heat": 6.1}, {"branch": 1, "at": "q = (1/9, 0, 1/3)", "equivalent_wavevectors": 12, "frequency_cm-1": 11, "speed_km_per_s": 1.3, "lifetime_ps": 46, "percent_of_heat": 5.9}, {"branch": 2, "at": "q = (1/9, 0, 1/3)", "equivalent_wavevectors": 12, "frequency_cm-1": 13, "speed_km_per_s": 1.5, "lifetime_ps": 35, "percent_of_heat": 5.6}, {"branch": 5, "at": "q = (0, 0, 1/3)", "equivalent_wavevectors": 2, "frequency_cm-1": 16, "speed_km_per_s": 2.5, "lifetime_ps": 46, "percent_of_heat": 4.5}, {"branch": 1, "at": "q = (1/9, 0, 0)", "equivalent_wavevectors": 6, "frequency_cm-1": 8, "speed_km_per_s": 1.3, "lifetime_ps": 54, "percent_of_heat": 3.8}, {"branch": 2, "at": "q = (2/9, 0, 1/3)", "equivalent_wavevectors": 12, "frequency_cm-1": 19, "speed_km_per_s": 1.3, "lifetime_ps": 23, "percent_of_heat": 2.1}], "heat_capacity_weighted_anharmonic_linewidth_percent_of_frequency": 6.8, "cubic_forces_at_classical_thermal_displacements_percent_of_harmonic": 24, "four_phonon_percent_of_heat_carrying_phonons_scattering": 13, "tunnelling_percent_of_conductivity": 16}, "structure": {"cell": {"a": 7.315, "c": 17.847}, "sites": [["Fr", "2b", 0, 0, 0.25], ["Fr", "4f", "1/3", "2/3", 0.0833], ["Fe", "4f", "1/3", "2/3", 0.6549], ["Cl", "6h", 0.5181, 0.0362, 0.25], ["Cl", "12k", 0.1771, 0.3542, 0.5899]], "relaxed_in": "r²SCAN+U+rVV10 (U = 2.5 eV on Fe)", "starting_structure": "a guess, made by putting other elements into another crystal's structure, with its cell estimated from like compounds, by learned potentials and a fit to DFT's volumes"}, "ground_state": {"method": "r²SCAN+U+rVV10", "program": "dft", "energy_above_hull_meV_per_atom": 0, "magnetic_order": "antiferromagnetic"}, "notes_on_the_results": {"notes": ["The forces are those of the antiferromagnetic state that was calculated, at 0 K. Its spins then have less symmetry than the crystal, so the fit averages the force constants over their domains, and misses the harmonic forces by 0.4%. Heat that the spins carry is left out, and so is their scattering of phonons. That scattering would lower the lattice's part, above all where the spins are disordered. In our test at 300 K, MnF₂, MnO and MnTe, and NiO and Fe₂O₃ with a U, came out at 0.7 to 1.4 times their measured conductivities, but Cr₂O₃ at 3.4 times.", "The conductivity would be 13% higher without four-phonon scattering, and unchanged in the relaxation-time approximation.", "Our own correction for the longest sound waves, which phono3py's mesh samples poorly, gives 15% of the conductivity.", "The grains' walls are taken to scatter every phonon. The conductivity in grains includes 0.10 W/(m K) of tunnelling, which was calculated again with the walls' scattering added to the modes' widths. The values by axis within one grain include tunnelling.", "Tunnelling isn't calculated again for the mean values without four-phonon scattering and with one isotope of each element, but is held at 0.10 W/(m K).", "By the fitted force constants, the lowest optical mode at Γ is 21 cm⁻¹, moving the atoms mostly perpendicular to c, with 61% of its kinetic energy on Fr (33% on Fr2 and 28% on Fr1), 28% on Cl (16% on Cl2 and 12% on Cl1) and 11% on Fe; and the lowest mode of the waves that double the cell, at A, is 12 cm⁻¹, moving the atoms mostly perpendicular to c, with 62% of its kinetic energy on Fr (41% on Fr2 and 21% on Fr1) and 28% on Cl (19% on Cl2). Under 40 cm⁻¹ the fit can be off by tens of cm⁻¹, and can hide a weak instability. A mode can be low because its atoms are heavy, so these shares needn't show which atom is held most loosely.", "At 300 K its phonons are strongly damped. Heat then also shifts their frequencies, which is left out, and can change the value by a third or more.", "A separate calculation of its harmonic spectrum, by frozen waves, found no imaginary mode at its own wavevectors.", "The remaining notes are on the crystal's structure and ground state.", "An estimate puts this formula's other structure higher. It rests on a stored DFT result in the DFT code's r²SCAN+U, shifted by a fit to the scale of the DFT code's r²SCAN+U+rVV10. Only the shift depends on a structure that a learned potential relaxed."], "on_the_method": {"known_error": "In our test of r²SCAN near 300 K on 7 crystals with such strongly damped phonons, it was typically a factor of 1.4 from the measured value, and mostly too low. None of those was a metal or a magnet, or held hydrogen."}}, "run_times": {"this_property": ["Drawing of randomly displaced supercells: 3 s on 4 vCPUs (AMD EPYC).", "r²SCAN+U+rVV10 single point, 26 runs (spin-polarised): from 3.7 min (168 atoms, 1 k-point) to 30 min (280 atoms, 2 k-points) on 32 vCPUs, summing to 5.9 h.", "PBEsol+U single point, 2 runs (56 atoms, spin-polarised): 33 s (8 k-points) and 98 s (30 k-points) on 16 vCPUs (AMD EPYC).", "PBEsol+U relaxation (56 atoms, 8 k-points, spin-polarised, 7 steps): 3.2 min on 16 vCPUs (AMD EPYC).", "PBEsol+U single point with band energies (56 atoms, 30 k-points, bands at 27 k-points, spin-polarised): 2.0 min on 32 vCPUs (AMD EPYC).", "PBEsol+U single point with band energies (56 atoms, 30 k-points, bands at 4 k-points, spin-polarised): 89 s on 16 vCPUs (AMD EPYC).", "PBEsol+U DFPT permittivity and Born charges with their ground state (56 atoms, 12 k-points, 48-point k-mesh for the field's response in a reduced basis, spin-polarised): 47 min on 32 vCPUs (Intel Xeon).", "phono3py and FourPhonon, phonon Boltzmann transport with three-phonon scattering and randomly sampled four-phonon processes, after a fit of force constants to given forces (28 atoms, 243 three-phonon q-points): 3.3 min on 16 vCPUs (AMD EPYC).", "Together these used 217 vCPU-hours."]}}